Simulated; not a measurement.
{"formula": "Ba3Nb2MoO9", "space_group": "P-3m1", "property": "lattice thermal conductivity", "of": {"temperature_K": 300}, "method": {"name": "the phonons' Boltzmann equation with three-phonon, four-phonon and isotope scattering but none by electrons or spins, and wave-like tunnelling between branches, on forces from r²SCAN+U", "program": "The DFT code, phono3py 4.13 and FourPhonon 1.3, with our own scripts for the force constants", "known_error": "In our test on six metals, against the lattice's part in published calculations that have the electrons' scattering, three came within 15% and three were about 2 to 4 times too high, and four carbides and nitrides that we checked for their high values were 4 to 9 times too high."}, "notes": ["The crystal is taken as perfectly ordered, and any mixing of its elements on one kind of site, as in a solid solution, would usually lower the conductivity, and greatly if their masses differ widely.", "The conductivity is a mean over directions, for the perfect lattice as it is at 0 K, whether or not that survives to this temperature.", "The force constants were fitted to the forces in 84 randomly displaced supercells, without the long-range forces of Born charges, which need a gap.", "The forces are those of the ferromagnetic state that was calculated, at 0 K. Heat that the spins carry is left out, and so is their scattering of phonons. That scattering would lower the lattice's part, above all where the spins are disordered.", "The strongest bonds set the cubic forces' share, which says little of a loosely held atom.", "The carriers' medians are weighted by the heat that each mode carries, and that of the free path needn't be the product of the other two. These medians follow whichever modes still carry the heat, so more scattering can raise them.", "Branches are counted from the lowest at each wavevector.", "The phonons' mesh has 567 wavevectors, and a listed mode's share of the heat is that of all its equivalent wavevectors together. The modes nearest Γ also stand for the longer waves that the mesh misses, so their shares, and those of the lowest frequencies, depend on the mesh.", "Tunnelling between branches is in the conductivity, and is left out of the shares of the heat and of the medians.", "An element's sites are numbered in the order in which the structure lists them.", "The heat capacity and the diffusivity too are the vibrations' alone.", "The supercells' electrons are smeared by 0.2 eV, which weakens any anomaly that comes from the Fermi surface.", "Wavevectors q are in the reciprocal axes of the conventional cell.", "The remaining notes are on the crystal's structure and ground state.", "r²SCAN+U can choose the wrong magnetic order, or give one to a crystal that really has none."], "caution": "Some of these results are doubtful; see the notes after them.", "structure": {"cell": {"a": 5.81, "c": 7.125}, "sites": [["Ba", "1a", 0, 0, 0], ["Ba", "2d", "1/3", "2/3", 0.3366], ["Nb", "2d", "1/3", "2/3", 0.8311], ["Mo", "1b", 0, 0, 0.5], ["O", "3e", 0.5, 0, 0], ["O", "6i", 0.1707, 0.8293, 0.6736]], "relaxed_in": "r²SCAN+U (U = 2.7 eV on Mo)", "starting_structure": "a calculated one from the Alexandria database"}, "values": {"conductivity_W_per_m_K": 8.3, "conductivity_by_axis_W_per_m_K": {"a": 8.2, "b": 8.2, "c": 8.6}, "isotopically_pure_conductivity_W_per_m_K": 8.4, "conductivity_in_100_nm_grains_W_per_m_K": 5.5, "conductivity_by_axis_within_one_100_nm_grain_W_per_m_K": {"a": 5.5, "b": 5.5, "c": 5.6}, "frequency_below_which_heat_is_carried_in_100_nm_grains_cm-1": {"50%": 147, "90%": 304}, "percent_of_heat_by_the_lowest_three_branches_in_100_nm_grains": 41, "lattice_thermal_diffusivity_mm2_per_s": 3.4, "isochoric_heat_capacity_MJ_per_m3_K": 2.45, "heat_carriers": {"median_free_path_nm": 36, "median_speed_km_per_s": 3.1, "median_lifetime_ps": 11, "percent_of_heat_capacity_that_carries_half_the_heat": 0.94}, "frequency_below_which_heat_is_carried_cm-1": {"50%": 67, "90%": 239}, "percent_of_heat_by_frequency_cm-1": {"0 to 50": 35, "50 to 100": 28, "100 to 150": 5, "150 to 200": 17, "200 to 250": 7, "250 to 300": 2, "300 to 350": 2, "over 350": 4}, "percent_of_heat_by_branch": {"1": 20, "2": 18, "3": 23, "4": 1, "5": 1, "6": 0, "7 to 45": 37}, "modes_that_carry_the_most_heat": [{"branch": 3, "at": "q = (1/9, 0, 0)", "equivalent_wavevectors": 6, "frequency_cm-1": 47, "speed_km_per_s": 5.9, "lifetime_ps": 48, "percent_of_heat": 8.3}, {"branch": 3, "at": "q = (0, 0, 1/7)", "equivalent_wavevectors": 2, "frequency_cm-1": 42, "speed_km_per_s": 6.1, "lifetime_ps": 70, "percent_of_heat": 4.2}, {"branch": 2, "at": "q = (1/9, 0, 0)", "equivalent_wavevectors": 6, "frequency_cm-1": 29, "speed_km_per_s": 3.7, "lifetime_ps": 51, "percent_of_heat": 3.5}, {"branch": 1, "at": "q = (1/9, 0, 0)", "equivalent_wavevectors": 6, "frequency_cm-1": 27, "speed_km_per_s": 3.6, "lifetime_ps": 52, "percent_of_heat": 3.3}, {"branch": 3, "at": "q = (1/9, 0, 1/7)", "equivalent_wavevectors": 6, "frequency_cm-1": 62, "speed_km_per_s": 5.5, "lifetime_ps": 25, "percent_of_heat": 3.0}, {"branch": 1, "at": "q = (0, 1/9, 1/7)", "equivalent_wavevectors": 6, "frequency_cm-1": 35, "speed_km_per_s": 3.3, "lifetime_ps": 54, "percent_of_heat": 2.5}, {"branch": 1, "at": "q = (1/9, 0, 1/7)", "equivalent_wavevectors": 6, "frequency_cm-1": 35, "speed_km_per_s": 3.4, "lifetime_ps": 50, "percent_of_heat": 2.5}, {"branch": 3, "at": "q = (0, 1/9, 1/7)", "equivalent_wavevectors": 6, "frequency_cm-1": 63, "speed_km_per_s": 5.2, "lifetime_ps": 21, "percent_of_heat": 2.4}], "heat_capacity_weighted_anharmonic_linewidth_percent_of_frequency": 1.6, "cubic_forces_at_classical_thermal_displacements_percent_of_harmonic": 15, "four_phonon_percent_of_heat_carrying_phonons_scattering": 5, "tunnelling_percent_of_conductivity": 6}, "ground_state": {"method": "r²SCAN+U", "program": "dft", "energy_above_hull_meV_per_atom": 25, "magnetic_order": "ferromagnetic"}, "notes_on_the_results": {"notes": ["In r²SCAN+U the crystal has no gap, or one of under 0.1 eV. Heat that electrons carry, which is most of a good metal's, is left out, and so is their scattering of phonons. In our test, InAs, InSb and black phosphorus, whose calculated gaps are under 0.1 eV, came within 13% of their measured conductivities. Cu, TiC and θ-TaN came within 15% of the lattice's part in published calculations that have that scattering, but W was 4 times as high. Al was about 2 to 3.5 times as high as published even without it. TiN, HfN, TaC and NbC, which were checked for their high values, were 4 to 9 times as high as published lattice parts.", "The conductivity would be 5% higher without four-phonon scattering, and unchanged in the relaxation-time approximation.", "Our own correction for the longest sound waves, which phono3py's mesh samples poorly, gives 14% of the conductivity.", "The grains' walls are taken to scatter every phonon. The conductivity in grains includes 0.54 W/(m K) of tunnelling, which was calculated again with the walls' scattering added to the modes' widths. The values by axis within one grain include tunnelling.", "Tunnelling isn't calculated again for the mean values without four-phonon scattering and with one isotope of each element, but is held at 0.54 W/(m K).", "By the fitted force constants, the lowest optical mode at Γ is 102 cm⁻¹, moving the atoms mostly along c, with 95% of its kinetic energy on Ba (95% on Ba2); and the lowest mode of the waves that double the cell, at A, is 75 cm⁻¹, moving the atoms mostly perpendicular to c, with 75% of its kinetic energy on Ba (47% on Ba1 and 28% on Ba2) and 18% on Nb. A mode can be low because its atoms are heavy, so these shares needn't show which atom is held most loosely.", "A separate calculation of its harmonic spectrum, by frozen waves, found no imaginary mode at its own wavevectors.", "The remaining notes are on the crystal's structure and ground state.", "The lowest calculated mixture of competing phases rests on the fitted energy of Mo, with which that metal's compounds are usually off by 0.1 eV for each of its atoms, and seldom by over 0.3. Alloys and other metal-rich compounds of Mo are left out in r²SCAN+U, and one of them might lower the mixture.", "The Mo ions lie on a symmetry axis and, by a rough count from the net moment, may have their d level partly filled. Uniform strains that split it led to no clearly lower state, but no run started from a Jahn–Teller distortion that alternates from ion to ion. So r²SCAN+U could have missed a gap that needs such a distortion, or an order of the orbitals or charges.", "The ground state's Fermi level lies about 0.7 eV above a gap of about 0.9 eV, with 1 electron between them for every 15 atoms.", "The crystal comes out as a metal with its U, which suits insulators: a U favours moments, and an order of charges or orbitals that would open a gap can be missed."]}, "run_times": {"this_property": ["Drawing of randomly displaced supercells: 2 s on 4 vCPUs (AMD EPYC).", "r²SCAN+U single point, 88 runs (spin-polarised): from 34 s (45 atoms, 30 k-points) to 4.5 min (75 atoms, 48 k-points) on 16 vCPUs (AMD EPYC), summing to 2.3 h.", "phono3py and FourPhonon, phonon Boltzmann transport with three-phonon scattering and randomly sampled four-phonon processes, after a fit of force constants to given forces (15 atoms, 567 three-phonon q-points): 6.0 min on 16 vCPUs (AMD EPYC).", "Together these used 38 vCPU-hours."]}}